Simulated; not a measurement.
{"formula": "Ti4V2Zn3C3", "space_group": "C2/c", "property": "electric field gradients and quadrupole couplings", "method": {"name": "r²SCAN", "program": "dft", "known_error": "In our tests on 74 crystals, 83 quadrupole couplings of various elements lay typically 10% from the measured ones, and within 25% four times in five, though small ones can be far off."}, "notes": ["The gradients are for atoms at rest. Vzz is the tensor's principal value of largest size. A coupling is the size of eQVzz/h, for the isotope's tabulated quadrupole moment Q (Stone, IAEA, INDC(NDS)-0833, 2021). A site's number counts its element's sites in the structure's order."], "values": {"sites": {"Ti1": {"Vzz_1e21_V_per_m2": 2.87, "asymmetry": 0.11, "isotope": "49Ti", "quadrupole_coupling_size_MHz": 17.2, "highest_NQR_line_MHz": 3.67}, "Ti2": {"Vzz_1e21_V_per_m2": 2.87, "asymmetry": 0.14, "isotope": "49Ti", "quadrupole_coupling_size_MHz": 17.2, "highest_NQR_line_MHz": 3.67}, "V": {"Vzz_1e21_V_per_m2": 2.1, "asymmetry": 0.12, "Vzz_axis": "at 45° to its shortest bond (to C)", "isotope": "51V", "quadrupole_coupling_size_MHz": 2.64, "highest_NQR_line_MHz": 0.565}, "Zn1": {"Vzz_1e21_V_per_m2": -8.75, "asymmetry": 0.65, "isotope": "67Zn", "quadrupole_coupling_size_MHz": 25.8, "highest_NQR_line_MHz": 7.24}, "Zn2": {"Vzz_1e21_V_per_m2": -8.66, "asymmetry": 0.64, "isotope": "67Zn", "quadrupole_coupling_size_MHz": 25.5, "highest_NQR_line_MHz": 7.18}, "C1": {"Vzz_1e21_V_per_m2": -0.48, "asymmetry": 0.46}, "C2": {"Vzz_1e21_V_per_m2": 0.28, "asymmetry": 0.45}}}, "structure": {"cell": {"a": 9.036, "b": 5.217, "c": 13.558, "beta": 103.08}, "sites": [["Ti", "8f", 0.1139, 0.0791, 0.0895], ["Ti", "8f", 0.2174, 0.0855, 0.4105], ["V", "8f", 0.0594, 0.4148, 0.9239], ["Zn", "4e", 0, 0.8724, 0.25], ["Zn", "8f", 0.1442, 0.4387, 0.2492], ["C", "4c", 0.25, 0.25, 0], ["C", "8f", 0.0823, 0.2533, 0.5]], "relaxed_in": "r²SCAN", "starting_structure": "a calculated one from the Open Quantum Materials Database"}, "ground_state": {"method": "r²SCAN", "program": "dft", "energy_above_hull_meV_per_atom": 39, "magnetic_order": "none"}, "notes_on_the_results": {"notes": ["Among the atoms of V, Vzz lies along 2 different directions.", "By Löwdin's projections, V's d orbitals hold 3.94 electrons, and dxy + dx²−y² − (dxz + dyz)/2 − dz² is +0.06, with z along the axis of Vzz. These counts move charge from anions to cations, so they compare only between sites with like neighbours, and to about 0.03 electron. A positive imbalance makes Vzz more positive, but uneven p orbitals, which aren't counted, often outweigh it.", "At Ti1, Ti2, Zn1, Zn2, C1 and C2, a coarser mesh of k-points may change the gradient by up to a quarter, or by 0.04 × 10²¹ V/m² where it is small."]}, "run_times": {"this_property": ["r²SCAN single point with electric field gradients, 2 runs (24 atoms): 37 s (300 k-points) and 40 s (576 k-points) on 16 vCPUs.", "r²SCAN single point (24 atoms, 300 k-points): 19 s on 16 vCPUs (AMD EPYC).", "Together these used 26 vCPU-minutes."]}}